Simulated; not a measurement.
{"material": "amorphous Hf₀.₆Ga₀.₄O₁.₈ on GaN", "family": "amorphous insulators on GaN and silicon carbide", "design": {"channel": "GaN", "host": "Hf", "guest": "Ga", "share": 0.4, "nitrogen": 0}, "what": "one cell of amorphous Hf₀.₆Ga₀.₄O₁.₈", "formula": "Ga16Hf24O72", "method": "Quenched from the melt with the learned potential PET-MAD, which also gave the vibrations, and relaxed with its cell in r²SCAN (our DFT code). The gap with vibrations is from one snapshot, so its difference from the gap at rest is noisy. A gap is at Γ. It passes over one filled level for every 20 anions, and up to as many empty ones that are spread over fewer than ten atoms. The optical permittivity is from r²SCAN in VASP.", "check_against_measurements": {"summary": "Barriers for holes were compared with 18 photoemission values from three groups, mostly of simple oxides on GaN. A change of insulator within one group's values was 0.63 eV off, against 1.03 eV for predicting no change, but among the metal oxides alone it was hardly better than predicting no change. Barriers for electrons failed the same check (1.6 eV off, no better than no change), and oxynitrides, the interface's own dipole and the other properties are unchecked.", "properties": {"barrier for holes": {"bar": "missed, with an error in a change of 0.63 eV, where 0.5 was allowed and predicting no change gives 1.03", "least_change_taken_as_resolved": "0.65 eV"}}, "failed": {"barrier for electrons": "an error in a change of 1.63 eV, against a bar of 0.50 and 1.60 for predicting no change"}}, "caveats": ["The hybrid's gaps of these glasses can miss those of real films by about 2 eV either way. Silica's is 9.9 eV against a measured 8.9 (Afanas'ev and Stesmans, 2000), and MgO's barriers on GaN are 2.3 eV for holes and 0.1 for electrons, against a measured 1.2 and 2.8 (Supardan and colleagues, 2019)."], "caution": "Some of these results are doubtful; see the notes after them.", "quench_ps": 14.1, "partly_crystallised": false, "density_g_cm3": 6.796, "optical_permittivity_zz": 3.453, "gap_ev": {"r2scan": 3.908, "hse06": 4.992, "dielectric_dependent_pbe0": 6.125, "dielectric_dependent_pbe0_with_vibrations": 5.976}, "cations": {"Ga": {"anions_around": 4.188, "median_bond_angstrom": 1.87}, "Hf": {"anions_around": 6.167, "median_bond_angstrom": 2.105}}, "largest_force_left_ev_angstrom": 0.037, "structure_from_learned_potential": {"lattice_angstrom": [[11.691, 0.0, 0.0], [0.0, 11.691, 0.0], [0.0, 0.0, 11.691]], "sites_fractional": [["Ga", 0.1337, 0.6164, 0.3371], ["O", 0.6216, 0.9464, 0.3958], ["Hf", 0.6876, 0.1245, 0.8297], ["O", 0.7142, 0.4906, 0.7739], ["Hf", 0.908, 0.4853, 0.4838], ["Ga", 0.2125, 0.3654, 0.5863], ["Ga", 0.644, 0.9204, 0.0223], ["O", 0.9446, 0.5658, 0.7918], ["O", 0.0614, 0.7846, 0.8652], ["O", 0.5635, 0.0374, 0.9198], ["O", 0.8729, 0.3784, 0.6062], ["Hf", 0.6364, 0.5467, 0.4028], ["Hf", 0.7309, 0.9778, 0.2582], ["O", 0.6655, 0.699, 0.3275], ["O", 0.6094, 0.397, 0.3193], ["O", 0.001, 0.0069, 0.8817], ["O", 0.102, 0.4568, 0.6601], ["Hf", 0.7077, 0.5543, 0.9575], ["O", 0.1585, 0.2513, 0.4946], ["Ga", 0.3219, 0.6981, 0.1149], ["O", 0.0065, 0.6945, 0.2803], ["O", 0.6023, 0.0211, 0.1426], ["Ga", 0.6454, 0.5723, 0.6617], ["Hf", 0.4321, 0.4574, 0.9306], ["O", 0.6702, 0.2155, 0.9804], ["O", 0.8107, 0.4171, 0.9485], ["O", 0.7821, 0.9711, 0.9405], ["O", 0.9352, 0.1832, 0.0028], ["O", 0.8167, 0.5381, 0.3313], ["O", 0.8386, 0.2185, 0.7995], ["Hf", 0.2297, 0.8673, 0.4713], ["Hf", 0.3978, 0.6366, 0.5583], ["O", 0.9575, 0.6326, 0.5674], ["O", 0.1127, 0.8029, 0.6083], ["O", 0.0116, 0.3526, 0.8554], ["Hf", 0.86, 0.3953, 0.7743], ["Ga", 0.8769, 0.4213, 0.2352], ["O", 0.5093, 0.6527, 0.6876], ["Hf", 0.2306, 0.7397, 0.885], ["O", 0.569, 0.4499, 0.045], ["O", 0.2127, 0.922, 0.8262], ["O", 0.2862, 0.5108, 0.5603], ["Hf", 0.0566, 0.9079, 0.7357], ["Ga", 0.9565, 0.6945, 0.9351], ["O", 0.3722, 0.0914, 0.7879], ["O", 0.7224, 0.1541, 0.3122], ["Ga", 0.8771, 0.6734, 0.6931], ["Hf", 0.364, 0.9435, 0.7069], ["Hf", 0.5129, 0.8054, 0.3246], ["Hf", 0.7522, 0.8536, 0.8011], ["O", 0.5233, 0.2388, 0.1926], ["Ga", 0.6181, 0.3648, 0.1595], ["O", 0.3384, 0.7889, 0.6007], ["O", 0.6118, 0.8199, 0.8985], ["Hf", 0.1171, 0.485, 0.8326], ["Hf", 0.0052, 0.8782, 0.231], ["Ga", 0.0537, 0.6093, 0.1285], ["O", 0.8981, 0.3344, 0.3746], ["Hf", 0.2094, 0.9935, 0.9949], ["O", 0.2424, 0.8177, 0.0411], ["O", 0.3827, 0.8084, 0.826], ["O", 0.6046, 0.192, 0.6958], ["O", 0.8524, 0.8542, 0.3132], ["O", 0.0881, 0.5972, 0.9707], ["O", 0.9517, 0.7421, 0.0925], ["O", 0.0028, 0.4689, 0.167], ["O", 0.1749, 0.1547, 0.9282], ["O", 0.7024, 0.8332, 0.1506], ["O", 0.4497, 0.747, 0.1831], ["O", 0.504, 0.9634, 0.6202], ["O", 0.4868, 0.6536, 0.4165], ["O", 0.5478, 0.2024, 0.4849], ["O", 0.8029, 0.6997, 0.9074], ["O", 0.5424, 0.4757, 0.5515], ["Hf", 0.4962, 0.1371, 0.0445], ["O", 0.114, 0.9098, 0.3527], ["O", 0.1999, 0.6275, 0.7543], ["Hf", 0.807, 0.701, 0.228], ["Hf", 0.132, 0.6216, 0.5895], ["O", 0.3736, 0.8747, 0.3827], ["O", 0.8811, 0.0089, 0.1745], ["O", 0.7945, 0.1092, 0.5271], ["O", 0.205, 0.6189, 0.1948], ["O", 0.5469, 0.595, 0.9059], ["O", 0.0776, 0.5116, 0.4384], ["O", 0.7546, 0.5867, 0.1156], ["O", 0.3519, 0.0509, 0.0609], ["O", 0.7109, 0.9919, 0.7112], ["O", 0.0277, 0.0695, 0.6747], ["O", 0.2663, 0.4111, 0.87], ["Ga", 0.8119, 0.2755, 0.017], ["Hf", 0.0192, 0.1741, 0.8313], ["O", 0.3334, 0.6136, 0.9766], ["O", 0.1548, 0.2336, 0.7287], ["O", 0.9041, 0.8292, 0.7228], ["O", 0.2218, 0.6891, 0.4454], ["Ga", 0.5842, 0.2312, 0.3378], ["O", 0.7233, 0.7144, 0.6925], ["Ga", 0.1496, 0.137, 0.5961], ["Ga", 0.5084, 0.7229, 0.8321], ["Hf", 0.2987, 0.2335, 0.831], ["Ga", 0.8285, 0.2075, 0.4207], ["O", 0.3451, 0.2913, 0.6508], ["O", 0.7437, 0.5554, 0.5322], ["O", 0.2415, 0.0043, 0.5871], ["O", 0.7734, 0.3309, 0.1614], ["Ga", 0.926, 0.0254, 0.0233], ["O", 0.417, 0.2756, 0.9649], ["O", 0.4923, 0.4042, 0.7833], ["Hf", 0.5071, 0.3237, 0.6365], ["Hf", 0.6292, 0.054, 0.5548], ["O", 0.075, 0.9732, 0.0975]]}, "structure_after_r2scan": {"lattice_angstrom": [[11.828, 0.023, -0.077], [0.023, 11.468, -0.199], [-0.077, -0.199, 11.805]], "sites_fractional": [["Ga", 0.1096, 0.6075, 0.3285], ["O", 0.6147, 0.9488, 0.3899], ["Hf", 0.6847, 0.1278, 0.8299], ["O", 0.7131, 0.4875, 0.7752], ["Hf", 0.9059, 0.4794, 0.4867], ["Ga", 0.2135, 0.3617, 0.576], ["Ga", 0.6533, 0.9215, 0.0208], ["O", 0.9455, 0.5614, 0.7846], ["O", 0.0707, 0.7808, 0.8655], ["O", 0.566, 0.0388, 0.9171], ["O", 0.8711, 0.37, 0.6049], ["Hf", 0.6373, 0.5486, 0.4029], ["Hf", 0.7277, 0.982, 0.2567], ["O", 0.6619, 0.6991, 0.3248], ["O", 0.6104, 0.3986, 0.3156], ["O", 0.0141, 0.0057, 0.8933], ["O", 0.1037, 0.4526, 0.6514], ["Hf", 0.7119, 0.5582, 0.9608], ["O", 0.1533, 0.2394, 0.4948], ["Ga", 0.3142, 0.7033, 0.1188], ["O", 0.9884, 0.7029, 0.2874], ["O", 0.6017, 0.0212, 0.1376], ["Ga", 0.6491, 0.5698, 0.6629], ["Hf", 0.4364, 0.4581, 0.934], ["O", 0.6719, 0.2234, 0.9801], ["O", 0.8167, 0.4218, 0.9466], ["O", 0.7869, 0.9771, 0.9398], ["O", 0.9406, 0.1893, 0.0047], ["O", 0.8151, 0.5378, 0.3362], ["O", 0.8377, 0.2154, 0.8038], ["Hf", 0.221, 0.8626, 0.4685], ["Hf", 0.404, 0.6272, 0.5633], ["O", 0.9582, 0.6318, 0.5675], ["O", 0.1108, 0.8021, 0.6084], ["O", 0.0115, 0.3531, 0.8498], ["Hf", 0.8592, 0.3935, 0.7723], ["Ga", 0.8805, 0.4228, 0.2379], ["O", 0.5152, 0.6527, 0.6911], ["Hf", 0.2408, 0.74, 0.8815], ["O", 0.5762, 0.452, 0.047], ["O", 0.2173, 0.9217, 0.8264], ["O", 0.2854, 0.5072, 0.5486], ["Hf", 0.0614, 0.9045, 0.7394], ["Ga", 0.9619, 0.698, 0.9331], ["O", 0.3777, 0.0929, 0.7833], ["O", 0.7178, 0.1602, 0.3122], ["Ga", 0.8803, 0.6719, 0.6926], ["Hf", 0.3657, 0.9408, 0.703], ["Hf", 0.5054, 0.8067, 0.3338], ["Hf", 0.7563, 0.8555, 0.8009], ["O", 0.5229, 0.2379, 0.1901], ["Ga", 0.6237, 0.3576, 0.1543], ["O", 0.3318, 0.7771, 0.5985], ["O", 0.6201, 0.8192, 0.8973], ["Hf", 0.1208, 0.4814, 0.8224], ["Hf", 0.9998, 0.8839, 0.2335], ["Ga", 0.0532, 0.6083, 0.118], ["O", 0.8978, 0.3298, 0.3726], ["Hf", 0.2, 0.9958, 0.996], ["O", 0.2419, 0.8217, 0.0384], ["O", 0.3885, 0.809, 0.8239], ["O", 0.6036, 0.1917, 0.6931], ["O", 0.8472, 0.8666, 0.316], ["O", 0.081, 0.585, 0.9654], ["O", 0.9656, 0.7474, 0.0908], ["O", 0.0135, 0.4788, 0.193], ["O", 0.1787, 0.1604, 0.9289], ["O", 0.7117, 0.8334, 0.145], ["O", 0.4418, 0.7474, 0.1912], ["O", 0.5019, 0.9586, 0.614], ["O", 0.4899, 0.6554, 0.4252], ["O", 0.5454, 0.2038, 0.4827], ["O", 0.8095, 0.7003, 0.9081], ["O", 0.5403, 0.4732, 0.5534], ["Hf", 0.4907, 0.1332, 0.0424], ["O", 0.1085, 0.9168, 0.3556], ["O", 0.2028, 0.6255, 0.7508], ["Hf", 0.807, 0.7035, 0.2365], ["Hf", 0.1333, 0.6208, 0.5823], ["O", 0.3662, 0.8747, 0.39], ["O", 0.8773, 0.0154, 0.1751], ["O", 0.7883, 0.1056, 0.5226], ["O", 0.1933, 0.6318, 0.1935], ["O", 0.5489, 0.5965, 0.9116], ["O", 0.0703, 0.5046, 0.4363], ["O", 0.7726, 0.5866, 0.115], ["O", 0.3473, 0.0515, 0.0558], ["O", 0.7078, 0.99, 0.7105], ["O", 0.0262, 0.0666, 0.6825], ["O", 0.2697, 0.414, 0.8686], ["Ga", 0.8154, 0.2796, 0.0125], ["Hf", 0.0227, 0.1743, 0.8359], ["O", 0.3342, 0.6159, 0.9794], ["O", 0.1559, 0.2318, 0.732], ["O", 0.9086, 0.8292, 0.7319], ["O", 0.201, 0.6872, 0.4348], ["Ga", 0.5791, 0.2349, 0.3372], ["O", 0.7283, 0.7134, 0.6916], ["Ga", 0.1452, 0.1325, 0.601], ["Ga", 0.5133, 0.723, 0.8353], ["Hf", 0.2994, 0.2347, 0.8316], ["Ga", 0.8241, 0.2078, 0.4234], ["O", 0.3421, 0.2907, 0.6456], ["O", 0.7421, 0.549, 0.5338], ["O", 0.238, 0.9991, 0.5925], ["O", 0.7795, 0.333, 0.1587], ["Ga", 0.9297, 0.0307, 0.0292], ["O", 0.4187, 0.2765, 0.9663], ["O", 0.4889, 0.4011, 0.785], ["Hf", 0.5022, 0.3219, 0.635], ["Hf", 0.6262, 0.054, 0.5558], ["O", 0.0744, 0.9799, 0.1066]]}, "notes_on_the_results": {"known_limit": "Against 12 measured cases on GaN and SiC, ten of this method's conduction edges were within about 0.8 eV, as often high as low. MgO's was about 3 eV too low, and that of an oxide of Al and Ti 1.5 eV too high. So a change in the barrier for electrons between insulators was no better than predicting none. "}, "run_times": ["r²SCAN and HSE06 on the channel's crystal in our DFT code (4 atoms): 11 s on 16 vCPUs (Intel Xeon).", "melt, quench and vibrations of the glass with PET-MAD, 6 runs (112 atoms): 1,640 to 2,486 s each on 4 vCPUs (AMD EPYC).", "r²SCAN relaxation of the glass in our DFT code, 6 runs (112 atoms): 163 to 326 s each on 16 vCPUs (AMD EPYC, Intel Xeon).", "levels of the glass in our DFT code, once with HSE06 and twice with dielectric-dependent PBE0, 6 runs (112 atoms): 487 to 642 s each on 16 vCPUs (AMD EPYC).", "melt and quench of the insulator on the channel with PET-MAD, 10 runs (289 atoms): 769 to 1,496 s each on 16 vCPUs (AMD EPYC, Intel Xeon).", "r²SCAN relaxation of the stack in our DFT code, 10 runs (379 atoms): 390 to 1,091 s each on 16 vCPUs (AMD EPYC)."]}